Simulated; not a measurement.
{"material": "amorphous Si₀.₆Al₀.₄O₁.₅₄N₀.₁₇ on GaN", "family": "amorphous insulators on GaN and silicon carbide", "design": {"channel": "GaN", "host": "Si", "guest": "Al", "share": 0.4, "nitrogen": 0.1}, "what": "one cell of amorphous Si₀.₆Al₀.₄O₁.₅₄N₀.₁₇", "formula": "Al18N8O69Si27", "method": "Quenched from the melt with the learned potential PET-MAD, which also gave the vibrations, and relaxed with its cell in r²SCAN (our DFT code). The gap with vibrations is from one snapshot, so its difference from the gap at rest is noisy. A gap is at Γ. It passes over one filled level for every 20 anions, and up to as many empty ones that are spread over fewer than ten atoms. The optical permittivity is from r²SCAN in VASP.", "check_against_measurements": {"summary": "Barriers for holes were compared with 18 photoemission values from three groups, mostly of simple oxides on GaN. A change of insulator within one group's values was 0.63 eV off, against 1.03 eV for predicting no change, but among the metal oxides alone it was hardly better than predicting no change. Barriers for electrons failed the same check (1.6 eV off, no better than no change), and oxynitrides, the interface's own dipole and the other properties are unchecked.", "properties": {"barrier for holes": {"bar": "missed, with an error in a change of 0.63 eV, where 0.5 was allowed and predicting no change gives 1.03", "least_change_taken_as_resolved": "0.65 eV"}}, "failed": {"barrier for electrons": "an error in a change of 1.63 eV, against a bar of 0.50 and 1.60 for predicting no change"}}, "known_limit": "Against 12 measured cases on GaN and SiC, ten of this method's conduction edges were within about 0.8 eV, as often high as low. MgO's was about 3 eV too low, and that of an oxide of Al and Ti 1.5 eV too high. So a change in the barrier for electrons between insulators was no better than predicting none.", "caveats": ["By our own rule, a cell is partly crystallised if its cations' strongest Bragg peak is over half a perfect crystal's. Glassy ones have 0.15 to 0.4 of it, and some lie between.", "The hybrid's gaps of these glasses can miss those of real films by about 2 eV either way. Silica's is 9.9 eV against a measured 8.9 (Afanas'ev and Stesmans, 2000), and MgO's barriers on GaN are 2.3 eV for holes and 0.1 for electrons, against a measured 1.2 and 2.8 (Supardan and colleagues, 2019)."], "quench_ps": 13.8, "partly_crystallised": false, "density_g_cm3": 2.463, "optical_permittivity_zz": 2.459, "gap_ev": {"r2scan": 4.628, "hse06": 5.606, "dielectric_dependent_pbe0": 7.833, "dielectric_dependent_pbe0_with_vibrations": 7.688}, "cations": {"Al": {"anions_around": 4.222, "median_bond_angstrom": 1.805}, "Si": {"anions_around": 4.037, "median_bond_angstrom": 1.626}}, "largest_force_left_ev_angstrom": 0.048, "structure_from_learned_potential": {"lattice_angstrom": [[11.907, 0.0, 0.0], [0.0, 11.907, 0.0], [0.0, 0.0, 11.907]], "sites_fractional": [["O", 0.2352, 0.6959, 0.1163], ["O", 0.9693, 0.5485, 0.53], ["O", 0.427, 0.6099, 0.1099], ["O", 0.6489, 0.1586, 0.7612], ["Al", 0.4721, 0.5683, 0.2515], ["O", 0.9682, 0.3205, 0.5515], ["Si", 0.2571, 0.3671, 0.5897], ["O", 0.9887, 0.4231, 0.3522], ["Al", 0.4391, 0.3197, 0.4093], ["N", 0.3642, 0.9338, 0.3849], ["O", 0.5709, 0.0338, 0.4257], ["O", 0.6154, 0.6057, 0.2418], ["Si", 0.7383, 0.4583, 0.726], ["O", 0.8705, 0.1222, 0.726], ["Al", 0.542, 0.9176, 0.1749], ["O", 0.2557, 0.0192, 0.5877], ["Al", 0.4079, 0.7981, 0.448], ["Al", 0.137, 0.7162, 0.7552], ["Al", 0.1514, 0.9318, 0.8225], ["Al", 0.2566, 0.1328, 0.4856], ["Si", 0.6163, 0.9374, 0.5095], ["O", 0.7937, 0.3497, 0.4129], ["Si", 0.0225, 0.4293, 0.4961], ["Si", 0.8575, 0.3924, 0.2972], ["O", 0.061, 0.8433, 0.1066], ["Al", 0.2922, 0.1222, 0.716], ["Si", 0.7995, 0.8723, 0.8785], ["O", 0.7473, 0.9885, 0.94], ["Al", 0.01, 0.7751, 0.9821], ["O", 0.2621, 0.4164, 0.7132], ["O", 0.3449, 0.1241, 0.0221], ["Si", 0.6219, 0.9336, 0.9267], ["O", 0.5505, 0.4379, 0.0233], ["O", 0.8649, 0.9044, 0.7658], ["O", 0.3923, 0.1654, 0.4184], ["O", 0.0548, 0.9867, 0.2807], ["Si", 0.8706, 0.8615, 0.5112], ["Al", 0.4165, 0.4859, 0.007], ["N", 0.7503, 0.2166, 0.5665], ["O", 0.2511, 0.6336, 0.7463], ["O", 0.0718, 0.6194, 0.2503], ["O", 0.0405, 0.4172, 0.1081], ["Si", 0.7399, 0.5993, 0.1783], ["Si", 0.9365, 0.0038, 0.7073], ["N", 0.914, 0.84, 0.371], ["O", 0.8031, 0.3293, 0.7712], ["O", 0.8055, 0.5045, 0.2498], ["O", 0.3653, 0.3842, 0.5123], ["O", 0.8737, 0.7964, 0.9562], ["O", 0.0405, 0.6453, 0.0438], ["O", 0.8155, 0.7127, 0.1896], ["Al", 0.6012, 0.7321, 0.3556], ["Si", 0.3601, 0.7299, 0.0815], ["O", 0.9386, 0.2508, 0.9663], ["O", 0.9349, 0.1489, 0.3807], ["O", 0.871, 0.3, 0.205], ["N", 0.0563, 0.1571, 0.1703], ["O", 0.3818, 0.5132, 0.8732], ["N", 0.2968, 0.9882, 0.839], ["O", 0.0137, 0.651, 0.7239], ["Si", 0.0472, 0.1263, 0.3087], ["Si", 0.3133, 0.3666, 0.205], ["Si", 0.7858, 0.7921, 0.2996], ["N", 0.4695, 0.0555, 0.2206], ["Si", 0.6694, 0.4663, 0.9722], ["O", 0.1537, 0.1491, 0.389], ["Al", 0.0844, 0.4757, 0.2392], ["O", 0.4547, 0.6787, 0.3579], ["O", 0.4248, 0.421, 0.2817], ["N", 0.652, 0.8514, 0.2636], ["O", 0.5915, 0.9826, 0.6334], ["O", 0.1387, 0.0303, 0.9793], ["O", 0.3208, 0.4069, 0.0797], ["O", 0.937, 0.9643, 0.5759], ["O", 0.1163, 0.8866, 0.474], ["O", 0.747, 0.9152, 0.4992], ["Si", 0.7649, 0.201, 0.7053], ["Si", 0.263, 0.5151, 0.8097], ["Si", 0.4512, 0.0464, 0.3624], ["Si", 0.109, 0.7145, 0.1611], ["O", 0.398, 0.8217, 0.18], ["O", 0.58, 0.3212, 0.4318], ["O", 0.7396, 0.7062, 0.3968], ["Al", 0.9801, 0.2715, 0.1072], ["Si", 0.9216, 0.6277, 0.6316], ["O", 0.6681, 0.4938, 0.8354], ["Al", 0.8796, 0.2278, 0.4847], ["O", 0.2338, 0.1926, 0.8347], ["O", 0.1613, 0.4989, 0.8977], ["Al", 0.4099, 0.9153, 0.9185], ["O", 0.6724, 0.4197, 0.6124], ["O", 0.0561, 0.0232, 0.7614], ["O", 0.2079, 0.4107, 0.2735], ["Al", 0.0461, 0.5052, 0.9823], ["Si", 0.2156, 0.8855, 0.5688], ["O", 0.3282, 0.2312, 0.2146], ["Al", 0.2896, 0.8913, 0.2601], ["O", 0.748, 0.3556, 0.9812], ["N", 0.5273, 0.9231, 0.0253], ["Si", 0.0543, 0.8711, 0.3547], ["O", 0.1594, 0.807, 0.2821], ["O", 0.3648, 0.7797, 0.9578], ["O", 0.5511, 0.8171, 0.4856], ["O", 0.7251, 0.5671, 0.0475], ["Si", 0.2496, 0.096, 0.9262], ["O", 0.6727, 0.821, 0.8609], ["O", 0.927, 0.4646, 0.9039], ["O", 0.8783, 0.7466, 0.5822], ["Si", 0.8643, 0.3467, 0.9121], ["O", 0.4368, 0.1363, 0.6935], ["O", 0.251, 0.0112, 0.1788], ["Si", 0.5482, 0.0723, 0.7243], ["Al", 0.1032, 0.0137, 0.1249], ["O", 0.3047, 0.7873, 0.5457], ["O", 0.8208, 0.556, 0.6897], ["O", 0.1546, 0.4236, 0.5166], ["Si", 0.6866, 0.3298, 0.5087], ["O", 0.53, 0.9881, 0.8331], ["O", 0.1074, 0.8015, 0.8779], ["O", 0.1623, 0.8484, 0.6884], ["O", 0.2443, 0.2271, 0.6017], ["Si", 0.3542, 0.1095, 0.1571]]}, "structure_after_r2scan": {"lattice_angstrom": [[12.068, -0.159, -0.157], [-0.159, 11.504, -0.154], [-0.157, -0.154, 11.952]], "sites_fractional": [["O", 0.236, 0.6907, 0.1196], ["O", 0.9588, 0.5427, 0.5282], ["O", 0.4259, 0.6049, 0.1084], ["O", 0.6527, 0.1661, 0.7608], ["Al", 0.4707, 0.5669, 0.2498], ["O", 0.9683, 0.3112, 0.547], ["Si", 0.2551, 0.3736, 0.5858], ["O", 0.9857, 0.4174, 0.3488], ["Al", 0.4365, 0.3237, 0.4115], ["N", 0.3648, 0.9309, 0.3893], ["O", 0.5702, 0.0395, 0.4365], ["O", 0.6125, 0.6004, 0.2411], ["Si", 0.7361, 0.4618, 0.7232], ["O", 0.8727, 0.1302, 0.7277], ["Al", 0.5448, 0.9193, 0.1776], ["O", 0.2571, 0.0192, 0.5886], ["Al", 0.409, 0.7941, 0.4535], ["Al", 0.1347, 0.7174, 0.7577], ["Al", 0.1531, 0.9394, 0.825], ["Al", 0.2554, 0.132, 0.4854], ["Si", 0.6205, 0.9407, 0.5152], ["O", 0.7914, 0.3393, 0.4061], ["Si", 0.0192, 0.4248, 0.4934], ["Si", 0.8538, 0.3847, 0.2925], ["O", 0.0695, 0.848, 0.1043], ["Al", 0.2993, 0.128, 0.7171], ["Si", 0.801, 0.8828, 0.88], ["O", 0.7484, 0.0021, 0.9399], ["Al", 0.01, 0.7791, 0.98], ["O", 0.2605, 0.4235, 0.7099], ["O", 0.3572, 0.1224, 0.028], ["Si", 0.625, 0.938, 0.9299], ["O", 0.5458, 0.4224, 0.011], ["O", 0.8652, 0.9099, 0.7672], ["O", 0.3902, 0.1667, 0.4233], ["O", 0.0634, 0.9835, 0.2833], ["Si", 0.8721, 0.8669, 0.5104], ["Al", 0.415, 0.475, 0.007], ["N", 0.7486, 0.2081, 0.5602], ["O", 0.2512, 0.6423, 0.7575], ["O", 0.0638, 0.6179, 0.2438], ["O", 0.0402, 0.4112, 0.1035], ["Si", 0.7338, 0.5943, 0.1781], ["Si", 0.9394, 0.0109, 0.7105], ["N", 0.9132, 0.8442, 0.3717], ["O", 0.8041, 0.335, 0.7648], ["O", 0.7996, 0.4987, 0.2486], ["O", 0.3605, 0.3934, 0.5089], ["O", 0.8772, 0.8133, 0.9617], ["O", 0.0416, 0.6465, 0.0394], ["O", 0.8101, 0.7128, 0.1903], ["Al", 0.6012, 0.7333, 0.3583], ["Si", 0.3588, 0.7269, 0.0819], ["O", 0.9311, 0.244, 0.9598], ["O", 0.9331, 0.1417, 0.3718], ["O", 0.8678, 0.2923, 0.1959], ["N", 0.0559, 0.1542, 0.1688], ["O", 0.3775, 0.515, 0.8785], ["N", 0.3012, 0.9917, 0.8384], ["O", 0.015, 0.6448, 0.7213], ["Si", 0.0473, 0.1258, 0.3068], ["Si", 0.3085, 0.3649, 0.2061], ["Si", 0.7831, 0.7949, 0.3008], ["N", 0.4719, 0.057, 0.2291], ["Si", 0.663, 0.4583, 0.965], ["O", 0.1514, 0.1576, 0.3915], ["Al", 0.0803, 0.4705, 0.2377], ["O", 0.4553, 0.6758, 0.3581], ["O", 0.4212, 0.4209, 0.283], ["N", 0.6524, 0.8546, 0.2677], ["O", 0.5962, 0.979, 0.6414], ["O", 0.1496, 0.0379, 0.9781], ["O", 0.3196, 0.3961, 0.0796], ["O", 0.9406, 0.9745, 0.5775], ["O", 0.116, 0.8768, 0.4773], ["O", 0.7498, 0.9218, 0.5032], ["Si", 0.7655, 0.2018, 0.6996], ["Si", 0.2605, 0.5181, 0.8135], ["Si", 0.4523, 0.0471, 0.3695], ["Si", 0.1106, 0.7137, 0.159], ["O", 0.4011, 0.8211, 0.1821], ["O", 0.5772, 0.3204, 0.4283], ["O", 0.7385, 0.7071, 0.3975], ["Al", 0.9748, 0.2629, 0.1015], ["Si", 0.9191, 0.628, 0.6299], ["O", 0.6641, 0.4926, 0.8307], ["Al", 0.876, 0.2155, 0.4792], ["O", 0.2519, 0.2043, 0.8391], ["O", 0.159, 0.4946, 0.8963], ["Al", 0.4128, 0.919, 0.9213], ["O", 0.6748, 0.4181, 0.6063], ["O", 0.0589, 0.0318, 0.7651], ["O", 0.2065, 0.4152, 0.2706], ["Al", 0.0474, 0.5005, 0.9805], ["Si", 0.2167, 0.8803, 0.5717], ["O", 0.3216, 0.2268, 0.2219], ["Al", 0.2912, 0.8853, 0.2619], ["O", 0.7436, 0.3483, 0.9713], ["N", 0.5336, 0.9235, 0.0276], ["Si", 0.0547, 0.8673, 0.3562], ["O", 0.159, 0.8022, 0.2828], ["O", 0.3595, 0.7824, 0.962], ["O", 0.5533, 0.8162, 0.4877], ["O", 0.7164, 0.5624, 0.0467], ["Si", 0.2617, 0.1034, 0.928], ["O", 0.6762, 0.8235, 0.8624], ["O", 0.924, 0.4665, 0.9054], ["O", 0.8829, 0.7508, 0.5811], ["Si", 0.86, 0.3444, 0.9084], ["O", 0.4416, 0.138, 0.6929], ["O", 0.2551, 0.0054, 0.1782], ["Si", 0.5505, 0.0745, 0.728], ["Al", 0.1105, 0.0121, 0.1217], ["O", 0.3065, 0.7825, 0.5489], ["O", 0.8155, 0.5666, 0.6915], ["O", 0.1505, 0.4277, 0.5147], ["Si", 0.6873, 0.3239, 0.5018], ["O", 0.5315, 0.993, 0.8381], ["O", 0.1037, 0.8067, 0.8774], ["O", 0.1618, 0.8495, 0.6894], ["O", 0.247, 0.2301, 0.6022], ["Si", 0.3585, 0.1063, 0.1623]]}, "run_times": ["r²SCAN and HSE06 on the channel's crystal in our DFT code (4 atoms): 11 s on 16 vCPUs (Intel Xeon).", "melt, quench and vibrations of the glass with PET-MAD, 6 runs (122 atoms): 3,260 to 3,949 s each on 4 vCPUs (AMD EPYC).", "r²SCAN relaxation of the glass in our DFT code, 6 runs (122 atoms): 110 to 464 s each on 16 vCPUs (AMD EPYC, Intel Xeon).", "levels of the glass in our DFT code, once with HSE06 and twice with dielectric-dependent PBE0, 6 runs (122 atoms): 209 to 330 s each on 16 vCPUs (AMD EPYC, Intel Xeon).", "melt and quench of the insulator on the channel with PET-MAD, 10 runs (304 atoms): 671 to 2,157 s each on 16 vCPUs (AMD EPYC, Intel Xeon).", "r²SCAN relaxation of the stack in our DFT code, 10 runs (394 atoms): 447 to 1,573 s each on 16 vCPUs (AMD EPYC, Intel Xeon)."]}